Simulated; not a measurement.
{"formula": "Cu2HgSnSe4", "space_group": "Pmn2_1", "property": "Seebeck coefficient against doping and temperature", "of": {"carriers": "electrons"}, "method": {"name": "Boltzmann equation at a constant relaxation time, on r²SCAN's bands with spin–orbit coupling and without rVV10", "program": "The DFT code and BoltzTraP2 26.3.1", "known_error": "In our tests on six undoped semimetals at 300 K, it had the wrong sign in four, and missed the measured coefficients by 9 to 177 μV/K. In later tests with the DFT code on ScAs and WSi₂, whose bands overlap by over 1 eV, it had the right signs, and missed their small coefficients by up to 7 μV/K. In our tests on 18 doped crystals with gaps under 1 eV in r²SCAN, it missed 76 measured coefficients by 24 μV/K in the median, and nine in ten by under 100. Our checks add no k-points between the lines that a note describes, so a value can occasionally be off by several times what they show, above all where many bands cross near an edge, as in a supercell."}, "notes": ["The undoped values hang on the gap, and the coefficient above all on the assumption that electrons and holes have the same relaxation time.", "Each mass is that of one parabolic band with as many electrons and the same conductivity or Seebeck coefficient. Those are of the electrons alone, and count the undoped crystal's own among them.", "The values without an axis are for grains of all orientations side by side.", "While one sign of carrier conducts, the coefficient depends on how the relaxation time changes with energy, and not on its length. The second set of values has scattering in proportion to the density of states, which in doped crystals missed measurements by more, nearly always falling short, and sometimes had the wrong sign.", "Doping only moves the Fermi level in the static crystal's bands, which is crude at 10²¹ per cm³. Phonon drag and polarons are left out, and whether the crystal can be so doped or so heated isn't calculated.", "The remaining notes are on the crystal's structure and ground state.", "r²SCAN+rVV10 puts Cu's and Ag's filled d levels too high, so such a compound's gap is typically 0.6 to 1.1 eV too narrow, and can close."], "caution": "Some of these results are doubtful; see the notes after them.", "structure": {"cell": {"a": 8.212, "b": 7.027, "c": 6.734}, "sites": [["Cu", "4b", 0.2496, 0.1656, 0], ["Hg", "2a", 0, 0.3434, 0.4963], ["Sn", "2a", 0, 0.6696, 0.0016], ["Se", "2a", 0, 0.3152, 0.1011], ["Se", "2a", 0, 0.7033, 0.6192], ["Se", "4b", 0.2453, 0.8516, 0.1437]], "relaxed_in": "r²SCAN+rVV10", "starting_structure": "a calculated one from the Open Quantum Materials Database"}, "values": {"net_doping_per_cm3": [1e+18, 1e+19, 1e+20, 1e+21], "seebeck_coefficient_microvolt_per_K": {"300 K": [-82, -67, -28, null], "600 K": [-69, -84, -66, null], "900 K": [-67, -79, -102, null]}, "seebeck_coefficient_with_scattering_by_density_of_states_microvolt_per_K": {"300 K": [null, -25, 21, null], "600 K": [-60, -44, 23, null], "900 K": [-48, -41, 13, null]}, "seebeck_coefficient_by_axis_microvolt_per_K": {"a": {"300 K": [null, -64, -36, null], "600 K": [-53, -76, -81, null], "900 K": [-55, -73, -120, null]}, "b": {"300 K": [-81, -66, -33, null], "600 K": [-73, -86, -76, null], "900 K": [-82, -92, -113, null]}, "c": {"300 K": [-93, -71, -16, null], "600 K": [-78, -88, -42, null], "900 K": [-62, -72, -72, null]}}, "conductivity_over_relaxation_time_1e18_per_ohm_m_s": {"300 K": [0.85, 2.0, 10, null], "600 K": [2.2, 2.7, 9.9, null], "900 K": [3.9, 4.2, 9.3, null]}, "conductivity_over_relaxation_time_by_axis_1e18_per_ohm_m_s": {"a": {"300 K": [null, 1.8, 9.1, null], "600 K": [1.9, 2.4, 9.1, null], "900 K": [3.6, 3.8, 8.9, null]}, "b": {"300 K": [0.89, 2.1, 11, null], "600 K": [2.2, 2.7, 11, null], "900 K": [3.9, 4.3, 10, null]}, "c": {"300 K": [0.88, 2.2, 11, null], "600 K": [2.4, 2.9, 10, null], "900 K": [4.1, 4.5, 9.0, null]}}, "undoped_seebeck_coefficient_microvolt_per_K": {"300 K": -76, "600 K": -66, "900 K": -65}, "undoped_seebeck_coefficient_with_scattering_by_density_of_states_microvolt_per_K": {"300 K": null, "600 K": -61, "900 K": -49}, "undoped_seebeck_coefficient_by_axis_microvolt_per_K": {"a": {"300 K": null, "600 K": -49, "900 K": -53}, "b": {"300 K": -76, "600 K": -71, "900 K": -81}, "c": {"300 K": -89, "600 K": -76, "900 K": -61}}, "undoped_conductivity_over_relaxation_time_1e18_per_ohm_m_s": {"300 K": 0.79, "600 K": 2.1, "900 K": 3.9}, "undoped_conductivity_over_relaxation_time_by_axis_1e18_per_ohm_m_s": {"a": {"300 K": null, "600 K": 1.9, "900 K": 3.5}, "b": {"300 K": 0.82, "600 K": 2.2, "900 K": 3.9}, "c": {"300 K": 0.81, "600 K": 2.3, "900 K": 4.1}}, "undoped_carriers_of_each_sign_per_cm3": {"300 K": 3e+18, "600 K": 1.1e+19, "900 K": 2.5e+19}, "fermi_level_above_the_conduction_band_bottom_eV": {"300 K": [0.06, 0.14, 0.44, null], "600 K": [0.12, 0.15, 0.41, null], "900 K": [0.17, 0.19, 0.37, null]}, "conductivity_mass_in_electron_masses": {"300 K": [0.12, 0.14, 0.28, null], "600 K": [0.16, 0.17, 0.29, null], "900 K": [0.21, 0.22, 0.31, null]}, "seebeck_mass_in_electron_masses": {"300 K": [0.1, 0.11, 0.2, null], "600 K": [0.12, 0.13, 0.24, null], "900 K": [0.16, 0.17, 0.28, null]}, "highest_power_factor_over_relaxation_time_1e10_W_per_m_K2_s": {"300 K": 1.7, "600 K": 7.3, "900 K": 16}, "doping_at_that_power_factor_per_cm3": {"300 K": 1e+20, "600 K": 2e+20, "900 K": 2e+20}, "seebeck_coefficient_at_that_power_factor_microvolt_per_K": {"300 K": -37, "600 K": -71, "900 K": -98}, "with_a_coefficient_of_at_least_100_microvolt_per_K": {"highest_power_factor_over_relaxation_time_1e10_W_per_m_K2_s": {"900 K": 14}, "doping_at_that_power_factor_per_cm3": {"900 K": 2e+20}, "seebeck_coefficient_at_that_power_factor_microvolt_per_K": {"900 K": -100}}, "gap_of_these_bands_eV": 0.0}, "ground_state": {"method": "r²SCAN+rVV10", "program": "dft", "energy_above_hull_meV_per_atom": 12, "magnetic_order": "none"}, "notes_on_the_results": {"notes": ["The undoped crystal's own electrons and holes change the coefficient by 10 μV/K or more up to 10¹⁸ per cm³ at 300 K, up to 10¹⁹ at 600 K and up to 10¹⁹ at 900 K, and the second set's often at heavier doping and lower temperature too. Those values hang on the gap, and on giving electrons and holes the same relaxation time. r²SCAN can close a real gap.", "The bands have next to no gap or overlap, against a gap or overlap of under 0.05 eV without spin–orbit coupling. A narrow gap or an overlap can change much with the method, and these results with it.", "Within 0.3 eV of their bottom, the conduction bands have minima at Γ (one valley).", "The sums count the calculated bands' states within 1.2 eV of the band edges, with BoltzTraP2's limit on the Fermi function's argument (fd._FD_XMAX) set to 60. For the second set, our script finds the mean squared velocity at each energy in bins of 0.005 meV, on up to eight randomly shifted k-meshes.", "BoltzTraP2 interpolated the bands from 499 k-points that symmetry leaves distinct, and misses further points near the edges by about 1 meV. The crystal's lattice planes lie up to 8.2 Å apart, so each k-point near a band edge was put on a line of 12 across the zone, at right angles to those planes. As a check, the sums were repeated with lines of half as many, and with a Fourier series that is smoother from one line to the next, and on a coarser mesh of the interpolated bands, each time with other random shifts. That changes the given tables of Seebeck coefficients and conductivities by 5% or less, with a coefficient's size taken as at least 86 μV/K and at most 500. Any that it changes by over 5%, or doesn't give, is null, as is an axis's coefficient wherever its conductivity is. So is any mass or power factor that rests on one, or itself changes by over 10%, or whose best doping isn't settled.", "If the real crystal has a gap, even HSE06 may leave it too narrow or closed, since the structure was relaxed without one, which can move the bonds that set it.", "A Seebeck coefficient is also null where the Fermi level would lie over 0.5 eV beyond the gap, which wasn't calculated.", "The highest power factor is sought among the dopings of 10¹⁷ to 10²¹ per cm³ that give the coefficient the carriers' own sign, and leave the Fermi level within 0.5 eV of the gap. At 300, 600 and 900 K it is still rising at one of those limits. At 300, 600 and 900 K its coefficient is under 100 μV/K in size, so the carriers' own conduction of heat would leave a poor thermoelectric.", "The remaining notes are on the crystal's structure and ground state.", "Another structure of this formula, a measured one (COD 1531986) in space group I-42m, lies 6 meV per atom below the crystal."]}, "run_times": {"this_property": ["r²SCAN single point (16 atoms, 36 k-points): 21 s on 4 vCPUs (Intel Xeon).", "r²SCAN single point (16 atoms, 240 k-points): 37 s on 16 vCPUs (Intel Xeon).", "r²SCAN single point with band energies, 2 runs (16 atoms, 120 k-points): 56 s (bands at 138 k-points) and 1.9 min (bands at 360 k-points) on 16 vCPUs (Intel Xeon).", "r²SCAN single point with band energies, 2 runs (16 atoms, 120 k-points): 59 s (bands at 4 k-points) and 64 s (bands at 7 k-points) on 4 vCPUs (Intel Xeon).", "r²SCAN+SOC single point with band energies, 4 runs (16 atoms, 150 k-points): from 75 s (bands at 29 k-points) to 4.3 min (bands at 71 k-points) on 16 vCPUs (Intel Xeon), summing to 9.4 min.", "r²SCAN+SOC single point with band energies, 3 runs (16 atoms, 150 k-points): from 3.2 min (bands at 124 k-points) to 14 min (bands at 123 k-points) on 16 vCPUs (Intel Xeon), summing to 22 min.", "BoltzTraP2, band interpolation and Boltzmann transport, 4 runs (16 atoms, 18 bands): from 14 s to 39 s (both of those: 499 irreducible k-points) on 4 vCPUs (AMD EPYC), summing to 96 s.", "BoltzTraP2, band interpolation and search for valleys (16 atoms, 18 bands, 135 irreducible k-points): 5 s on 4 vCPUs (Intel Xeon).", "Together these used 9.5 vCPU-hours."]}}